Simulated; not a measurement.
{"material": "amorphous SiO₂/largely crystalline HfO₂ with an oxide layer of 75% V and 25% Lu", "family": "dipole layers between amorphous silica and largely crystalline hafnia", "design": {"dopant": "Lu", "codopant": "V", "share": 75}, "added_cations_1e14_per_cm2": {"Lu": 1.81, "V": 5.44}, "method": "Learned potentials made this structure. NEP89 quenched the two films, and PET-MAD relaxed them, and then, with every mass set to 25 u, melted the middle of the stack at 5000 K, held it at 3200 K for 4.5 ps, cooled it to 1400 K in 9 ps and then to 100 K, and relaxed it. r²SCAN at 500 eV (PAW, Γ point, dipole correction) then relaxed it for up to 12 steps, towards 0.12 eV/Å. Atoms tagged 0 stayed where the potentials put them, and those tagged 2 moved as one body. The undoped stacks' and crystalline oxides' values were calculated beforehand in the DFT code, with the same PAW files. A threshold shift is the vacuum step of a blank, which is the same stack with a layer of HfO₂, less this stack's.", "check_against_measurements": "This method missed its check: for six elements, differences between mean shifts were 0.32 V off, where 0.25 was allowed and predicting no change gives 0.44. That supports a large change's direction, and not its size. The other quantities are unchecked. No measured shift was compared for Lu. No measured shift was compared for V.", "limits": "There is no silicon channel, gate metal or fixed charge, and the layer was put at the interface by hand. The potentials have no explicit long-range electrostatics. PET-MAD's energies favour large dipoles more than r²SCAN's do, so it probably exaggerates differences between layers. The slab's free faces can set its gap. The melt's height is fixed by an assumed volume for each oxide, which the added thickness mostly repeats.", "note": "This is one small glass. Its step scatters from glass to glass by 0.6 to 1.2 V, depending on the layer, so only the mean of many is a prediction. A state's shares are as the DFT code divides it among the atoms, and another division would give other shares.", "zero_of_the_shifts": "The blank only adds HfO₂ to HfO₂, which should shift nothing, yet its vacuum step lies 0.26 ± 0.05 V from that of the stack with no layer, for an unknown cause. So the zero of these shifts is unsure by about that much, and those from the blank were mostly more negative than the measured ones. This layer's mean shift is negative from the blank and positive from the stack with no layer, so the calculation doesn't show which way it moves a threshold.", "threshold_shift_of_all_cells_V": {"mean": -0.112, "standard_error": 0.066, "cells": 127, "mean_from_the_stack_with_no_layer": 0.15}, "r2SCAN": {"vacuum_step_hafnia_less_silica_eV": -1.272, "slab_gap_eV": 1.754, "highest_filled_state_shares": {"O": 0.95, "Si": 0.0, "Hf": 0.04, "V": 0.0, "Lu": 0.0}, "lowest_empty_state_shares": {"O": 0.25, "Si": 0.0, "Hf": 0.02, "V": 0.72, "Lu": 0.0}, "threshold_shift_V": -0.299, "largest_force_left_eV_per_angstrom": 0.095, "dopants": {"Lu": {"effective_coordination_number": 4.17, "oxygen_bond_angstrom": 2.107, "share_of_its_oxygens_on_Si": 0.33, "share_of_its_oxygens_on_Hf": 0.33}, "V": {"effective_coordination_number": 4.04, "oxygen_bond_angstrom": 1.74, "share_of_its_oxygens_on_Si": 0.13, "share_of_its_oxygens_on_Hf": 0.52}}, "Si_O_Si_bridges": 44, "oxygens_on_one_Si": 8, "O_O_bonds": 0}, "structure_from_the_learned_potentials": {"cell_angstrom": [10.5, 10.5, 30.0], "elements": "O Si Si O O Si Si O O Si O O O O O O Si Si O O O O O Si O O O O O Si O O Si Si Si O O O O O Si O Si O O Si O Si O O O O O O Si Si Si O Si O Si O O O O O Si Si Si O O O O O O O Hf O O Hf Hf O Hf O Hf O O Hf O O O Hf O O Hf O Hf O O Hf O O O O Hf O O O Hf Hf O O O Hf O Hf O Hf O O O Hf O Hf O Hf O O O Hf O O Hf O O Hf O Hf O O O Hf O O O O O V O O O V O O O O Lu O O O O V V O Lu V V O O O", "tags": "01110110100100100000110011110000010110001101001101000110001101001101100012212112121121211212222111121122221221122221211121122112121112212211212211111111111111111111111111", "positions_angstrom": [[3.617, 1.126, 7.489], [0.198, 0.549, 13.162], [8.017, 0.813, 12.0], [8.177, 1.004, 10.401], [2.63, 7.328, 5.663], [6.878, 5.527, 11.565], [1.453, 1.826, 10.73], [6.095, 4.151, 5.9], [3.63, 5.594, 14.958], [1.507, 3.139, 6.285], [9.418, 0.23, 6.116], [2.138, 8.237, 10.216], [2.141, 4.634, 6.046], [0.182, 6.115, 6.108], [5.923, 2.766, 10.267], [10.441, 2.784, 5.953], [6.279, 2.517, 6.09], [1.749, 6.162, 6.439], [7.219, 9.412, 6.968], [8.988, 1.961, 8.039], [1.516, 1.17, 12.309], [9.358, 1.383, 12.771], [2.459, 2.173, 5.389], [8.832, 9.543, 7.069], [6.362, 4.196, 12.323], [4.606, 8.315, 11.17], [7.757, 2.378, 15.519], [8.998, 7.66, 13.676], [9.32, 8.074, 6.673], [2.61, 7.685, 8.758], [4.846, 8.746, 6.429], [6.202, 2.205, 7.689], [6.778, 5.261, 6.89], [7.793, 6.638, 14.018], [9.443, 6.507, 7.044], [0.208, 1.118, 10.004], [6.7, 1.596, 12.48], [1.699, 2.822, 7.88], [9.465, 6.393, 8.676], [7.808, 2.2, 5.638], [9.089, 8.655, 12.377], [5.847, 6.049, 10.474], [3.26, 8.761, 6.206], [8.999, 7.918, 10.94], [5.09, 1.649, 5.373], [9.194, 1.832, 6.415], [2.805, 1.469, 9.909], [3.066, 7.885, 11.538], [9.324, 9.931, 8.568], [8.3, 5.359, 10.839], [3.969, 6.852, 9.072], [2.619, 8.9, 7.684], [6.53, 4.688, 8.39], [0.269, 6.09, 11.044], [5.759, 2.767, 11.874], [3.077, 2.262, 8.516], [6.088, 8.315, 7.336], [6.265, 6.781, 6.845], [9.426, 6.441, 10.315], [1.401, 3.38, 10.882], [3.602, 1.123, 5.858], [4.284, 2.572, 12.526], [8.343, 5.433, 6.545], [1.749, 6.509, 8.046], [7.882, 9.75, 12.398], [10.45, 9.526, 12.673], [5.746, 3.326, 8.767], [9.304, 0.905, 9.246], [5.179, 7.399, 9.973], [5.972, 8.356, 8.968], [3.092, 10.142, 5.356], [4.138, 3.494, 8.616], [3.577, 0.244, 14.549], [0.271, 7.944, 22.621], [0.32, 9.696, 24.576], [1.515, 6.23, 21.068], [1.685, 9.694, 23.101], [0.704, 0.805, 14.687], [5.96, 4.502, 15.462], [6.934, 2.687, 23.119], [7.413, 7.933, 20.211], [5.523, 0.942, 22.631], [3.854, 2.504, 17.649], [4.857, 6.519, 17.097], [9.526, 4.438, 24.211], [0.515, 0.612, 18.787], [8.378, 9.691, 24.641], [9.986, 4.144, 20.708], [9.034, 1.043, 17.362], [8.046, 4.437, 22.832], [8.369, 5.069, 14.147], [6.934, 6.188, 23.119], [3.121, 9.692, 24.635], [8.38, 6.191, 24.641], [1.685, 2.693, 23.098], [6.858, 9.842, 20.99], [0.231, 7.715, 20.514], [10.223, 4.778, 18.758], [4.803, 2.851, 19.396], [6.937, 9.689, 23.115], [9.33, 6.262, 20.689], [8.295, 7.012, 18.398], [5.564, 2.687, 24.591], [5.519, 4.437, 22.633], [1.684, 6.194, 23.1], [2.8, 7.944, 22.817], [6.672, 6.222, 21.017], [8.049, 7.939, 22.827], [9.524, 7.94, 24.211], [5.735, 4.464, 20.487], [1.584, 9.36, 20.757], [5.52, 7.933, 22.632], [8.379, 2.687, 24.644], [9.526, 0.941, 24.21], [5.565, 6.186, 24.592], [2.327, 10.169, 19.102], [0.269, 4.442, 22.619], [9.136, 0.627, 19.476], [2.954, 8.77, 17.787], [9.232, 9.115, 20.029], [0.321, 2.693, 24.576], [0.482, 1.242, 16.715], [6.64, 2.693, 21.091], [4.267, 4.441, 24.213], [5.564, 9.69, 24.582], [1.952, 4.447, 15.799], [4.108, 0.325, 19.528], [2.803, 0.942, 22.815], [2.466, 1.088, 17.44], [4.268, 7.94, 24.213], [2.81, 4.253, 17.701], [6.841, 6.949, 15.27], [2.236, 5.163, 19.503], [2.798, 4.446, 22.817], [0.32, 6.191, 24.577], [2.932, 2.078, 13.851], [0.274, 0.947, 22.619], [4.269, 0.94, 24.211], [4.054, 5.381, 20.042], [1.403, 3.591, 20.437], [8.051, 0.94, 22.824], [5.76, 1.006, 20.432], [3.122, 2.692, 24.628], [3.122, 6.194, 24.632], [3.415, 2.878, 15.603], [1.156, 6.287, 16.223], [5.687, 1.998, 16.985], [8.622, 5.381, 18.376], [6.655, 10.159, 16.457], [7.123, 0.905, 18.842], [7.491, 4.5, 19.252], [1.42, 7.787, 17.097], [2.686, 8.87, 12.779], [1.298, 7.047, 18.756], [6.858, 6.668, 12.705], [9.294, 2.325, 20.43], [1.554, 4.985, 12.086], [8.37, 4.739, 16.748], [2.014, 8.642, 15.381], [0.584, 3.109, 16.43], [4.597, 8.13, 15.03], [7.146, 1.135, 16.975], [3.265, 9.067, 14.405], [6.041, 8.324, 18.961], [5.099, 8.716, 17.265], [7.589, 4.065, 15.392], [5.079, 6.23, 15.508], [1.705, 3.744, 13.88], [3.041, 6.367, 11.991], [0.198, 8.827, 17.154]]}, "structure_after_r2SCAN": {"cell_angstrom": [10.5, 10.5, 30.0], "elements": "O Si Si O O Si Si O O Si O O O O O O Si Si O O O O O Si O O O O O Si O O Si Si Si O O O O O Si O Si O O Si O Si O O O O O O Si Si Si O Si O Si O O O O O Si Si Si O O O O O O O Hf O O Hf Hf O Hf O Hf O O Hf O O O Hf O O Hf O Hf O O Hf O O O O Hf O O O Hf Hf O O O Hf O Hf O Hf O O O Hf O Hf O Hf O O O Hf O O Hf O O Hf O Hf O O O Hf O O O O O V O O O V O O O O Lu O O O O V V O Lu V V O O O", "tags": "01110110100100100000110011110000010110001101001101000110001101001101100012212112121121211212222111121122221221122221211121122112121112212211212211111111111111111111111111", "positions_angstrom": [[3.617, 1.126, 7.489], [0.243, 0.679, 13.153], [8.042, 0.88, 12.003], [8.201, 1.043, 10.403], [2.63, 7.328, 5.663], [6.907, 5.596, 11.605], [1.466, 1.875, 10.707], [6.095, 4.151, 5.9], [3.747, 5.786, 15.029], [1.507, 3.139, 6.285], [9.418, 0.23, 6.116], [2.153, 8.285, 10.203], [2.141, 4.634, 6.046], [0.182, 6.115, 6.108], [5.925, 2.824, 10.288], [10.441, 2.784, 5.953], [6.279, 2.517, 6.09], [1.749, 6.162, 6.439], [7.219, 9.412, 6.968], [8.988, 1.961, 8.039], [1.541, 1.31, 12.304], [9.373, 1.473, 12.78], [2.459, 2.173, 5.389], [8.832, 9.543, 7.069], [6.433, 4.248, 12.354], [4.63, 8.368, 11.137], [7.79, 2.663, 15.696], [9.08, 7.754, 13.656], [9.32, 8.074, 6.673], [2.61, 7.685, 8.758], [4.846, 8.746, 6.429], [6.202, 2.205, 7.689], [6.778, 5.261, 6.89], [7.844, 6.79, 14.034], [9.443, 6.507, 7.044], [0.225, 1.13, 10.006], [6.711, 1.639, 12.486], [1.699, 2.822, 7.88], [9.465, 6.393, 8.676], [7.808, 2.2, 5.638], [9.174, 8.754, 12.365], [5.839, 6.07, 10.523], [3.26, 8.761, 6.206], [9.098, 7.998, 10.937], [5.09, 1.649, 5.373], [9.194, 1.832, 6.415], [2.823, 1.479, 9.915], [3.082, 8.042, 11.54], [9.324, 9.931, 8.568], [8.329, 5.464, 10.877], [3.969, 6.852, 9.072], [2.619, 8.9, 7.684], [6.53, 4.688, 8.39], [0.326, 6.134, 10.996], [5.791, 2.837, 11.899], [3.077, 2.262, 8.516], [6.088, 8.315, 7.336], [6.265, 6.781, 6.845], [9.466, 6.504, 10.309], [1.415, 3.438, 10.793], [3.602, 1.123, 5.858], [4.306, 2.698, 12.559], [8.343, 5.433, 6.545], [1.749, 6.509, 8.046], [7.94, 9.815, 12.403], [10.518, 9.644, 12.68], [5.746, 3.326, 8.767], [9.319, 0.91, 9.244], [5.18, 7.407, 9.972], [5.972, 8.356, 8.968], [3.092, 10.142, 5.356], [4.138, 3.494, 8.616], [3.658, 0.435, 14.594], [0.199, 8.368, 22.589], [0.247, 10.119, 24.544], [1.348, 6.559, 21.023], [1.613, 10.118, 23.069], [0.773, 0.997, 14.66], [6.055, 4.769, 15.759], [6.862, 3.111, 23.088], [7.334, 8.391, 20.164], [5.451, 1.366, 22.599], [3.88, 2.688, 17.685], [4.911, 6.868, 17.141], [9.454, 4.862, 24.18], [0.569, 0.962, 18.826], [8.306, 10.115, 24.609], [10.023, 4.496, 20.659], [9.085, 1.288, 17.401], [7.973, 4.861, 22.801], [8.404, 5.237, 14.265], [6.862, 6.612, 23.087], [3.049, 10.116, 24.604], [8.308, 6.615, 24.609], [1.613, 3.117, 23.067], [6.813, 10.281, 20.974], [0.256, 8.184, 20.483], [10.366, 5.237, 18.789], [4.978, 3.307, 19.254], [6.865, 10.113, 23.083], [9.224, 6.734, 20.371], [8.096, 7.502, 18.283], [5.492, 3.111, 24.56], [5.446, 4.86, 22.601], [1.612, 6.618, 23.069], [2.728, 8.368, 22.785], [6.606, 6.675, 20.976], [7.977, 8.363, 22.796], [9.452, 8.364, 24.179], [5.713, 4.899, 20.448], [1.591, 9.756, 20.722], [5.448, 8.356, 22.601], [8.307, 3.111, 24.613], [9.454, 1.364, 24.178], [5.493, 6.609, 24.56], [2.358, 10.49, 19.016], [0.197, 4.866, 22.588], [9.176, 1.002, 19.472], [3.094, 9.112, 17.68], [9.195, 9.501, 20.014], [0.249, 3.117, 24.545], [0.501, 1.444, 16.69], [6.614, 3.117, 21.064], [4.195, 4.865, 24.182], [5.492, 10.113, 24.55], [2.001, 4.668, 15.837], [3.995, 0.984, 19.43], [2.73, 1.365, 22.783], [2.45, 1.288, 17.327], [4.195, 8.364, 24.182], [2.79, 4.446, 17.747], [6.914, 7.182, 15.282], [2.162, 5.513, 19.441], [2.726, 4.87, 22.785], [0.248, 6.615, 24.546], [2.952, 2.26, 13.91], [0.201, 1.371, 22.587], [4.197, 1.364, 24.18], [3.965, 5.708, 20.053], [1.421, 3.926, 20.473], [7.979, 1.363, 22.793], [5.754, 1.462, 20.375], [3.05, 3.116, 24.596], [3.05, 6.618, 24.601], [3.456, 3.108, 15.636], [1.307, 6.572, 16.331], [5.593, 1.944, 16.925], [8.695, 5.967, 18.575], [6.953, 10.337, 16.409], [7.152, 1.275, 18.838], [7.573, 4.966, 19.322], [1.557, 8.162, 17.045], [2.792, 9.17, 12.685], [1.359, 7.566, 18.76], [6.889, 6.746, 12.738], [9.302, 2.718, 20.393], [1.646, 5.044, 12.02], [8.521, 5.084, 16.924], [2.127, 8.775, 15.265], [0.612, 3.322, 16.385], [4.708, 8.34, 14.939], [7.207, 1.359, 16.966], [3.377, 9.271, 14.319], [5.922, 8.862, 18.969], [5.236, 9.049, 17.112], [7.71, 4.377, 15.642], [5.173, 6.448, 15.583], [1.772, 3.946, 13.894], [3.007, 6.581, 12.143], [0.404, 9.32, 17.035]]}, "run_times": ["melt and quench of 2 cells with the learned potential PET-MAD, 64 runs (170 atoms): 2,165 to 5,495 s each on 4 vCPUs (AMD EPYC, Intel Xeon).", "r²SCAN relaxation, 128 runs (170 atoms): 115 to 897 s each on 16 vCPUs (AMD EPYC, Intel Xeon).", "HSE06 single point, 4 runs (170 atoms): 672 to 1,406 s each on 16 vCPUs (AMD EPYC, Intel Xeon)."]}